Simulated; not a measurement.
{"formula": "CaAgScS3", "space_group": "P2_1/m", "property": "band gap under pressure", "method": {"name": "r²SCAN, from cells of slightly less and more volume with the shape and atoms relaxed, at 0 K", "program": "dft", "known_error": "In our tests of r²SCAN on nine mostly stiff crystals without moments, the gap's dE/d ln V was on average 1.0 eV from the measured one and its dE/dP 7 meV per GPa, though a soft crystal's error per GPa can be many times that."}, "notes": ["The remaining notes are on the crystal's structure and ground state.", "r²SCAN puts Cu's and Ag's filled d levels too high, so such a compound's gap is typically 0.6 to 1.1 eV too narrow, and can close."], "values": {"gap_slope_with_pressure_meV_per_GPa": -33.7, "gap_slope_with_log_volume_eV": 2.01, "least_direct_gap_slope_with_log_volume_eV": 1.6, "hydrostatic_bulk_modulus_GPa": 59.6}, "structure": {"cell": {"a": 7.275, "b": 3.821, "c": 9.247, "beta": 106.5}, "sites": [["Ag", "2e", 0.112, 0.25, 0.0909], ["Ca", "2e", 0.26, 0.25, 0.7899], ["Sc", "2e", 0.6886, 0.25, 0.6536], ["S", "2e", 0.0659, 0.25, 0.3445], ["S", "2e", 0.567, 0.25, 0.3654], ["S", "2e", 0.6905, 0.25, 0.9583]], "relaxed_in": "r²SCAN", "starting_structure": "a calculated one from the Open Quantum Materials Database"}, "ground_state": {"method": "r²SCAN", "program": "dft", "energy_above_hull_meV_per_atom": 80, "band_gap_eV": 0.93, "magnetic_order": "none"}, "notes_on_the_results": {"notes": ["With 2% less and more volume (steps of 0.02 in ln V), and the shape and atoms relaxed, the pressure changes by +1.25 and −1.14 GPa, which is a bulk modulus of 59.6 GPa. Each 1% of volume changes a by 0.31%, b by 0.22% and c by 0.53%, and the angles too.", "The r²SCAN gap changes by −41 meV when squeezed and by +39 meV when stretched, so dE/d ln V is 2.01 eV and dE/dP is −33.7 meV per GPa.", "The least direct gap changes by −33 meV when squeezed and by +31 meV when stretched, so its dE/d ln V is 1.60 eV and its dE/dP is −26.9 meV per GPa."]}, "run_times": {"this_property": ["r²SCAN relaxation in a fixed cell, 9 runs (12 atoms, 160 k-points): from 9 s (5 steps) to 21 s (6 steps) on 16 vCPUs (AMD EPYC), summing to 2.2 min.", "r²SCAN single point with band energies, 3 runs (12 atoms, 96 k-points): from 7 s (bands at 44 k-points) to 8 s (bands at 47 k-points) on 16 vCPUs (AMD EPYC), summing to 23 s.", "Together these used 41 vCPU-minutes."]}}